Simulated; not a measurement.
{"formula": "Tl2SeO4", "space_group": "Pnma", "property": "the elastic constants, and the bulk, shear and Young's moduli", "method": {"name": "small strains, starting from the crystal as relaxed in r²SCAN+rVV10", "program": "our DFT code", "run_in": "r²SCAN+rVV10", "as_run": ["Our DFT code strained the relaxed crystal, in r²SCAN+rVV10."], "in_general": "The cell is strained slightly along each independent direction, its atoms are relaxed, and the elastic constants are read from the stresses, in the ground state's own method and magnetic order. The moduli are Hill's means for a dense polycrystal at 0 K. They say how a perfect crystal gives at first, and nothing of when it yields or breaks. Our DFT code, VASP or ABINIT gives the forces and stresses, and our own scripts fit the constants to them. Outside our DFT code they also relax the atoms, and they correct VASP's stress for its cutoff."}, "notes": ["Our DFT code strained the relaxed crystal, in r²SCAN+rVV10."], "structure": {"cell": {"a": 7.884, "b": 5.899, "c": 10.892}, "sites": [["Tl", "4c", 0.0095, 0.25, 0.2149], ["Tl", "4c", 0.3322, 0.25, 0.9169], ["Se", "4c", 0.2881, 0.25, 0.5737], ["O", "4c", 0.2245, 0.25, 0.4285], ["O", "4c", 0.4965, 0.25, 0.5835], ["O", "8d", 0.2099, 0.0196, 0.6392]], "relaxed_in": "r²SCAN+rVV10", "starting_structure": "a measured one from the Crystallography Open Database"}, "values": {"bulk_modulus_in_GPa": 33, "shear_modulus_in_GPa": 9, "Young's_modulus_in_GPa": 26}, "notes_on_the_results": {"notes": ["Elastic constants in GPa (atoms relaxed under strains of about 1%, x along a and y in the plane of a and b): C₁₁ = 53.3, C₁₂ = 27.0, C₁₃ = 20.5, C₂₂ = 45.9, C₂₃ = 32.1, C₃₃ = 39.3, C₄₄ = 7.4, C₅₅ = 11.8, C₆₆ = 12.2.", "A polycrystal, by Hill's mean: bulk modulus 32.6 GPa, shear modulus 9.5 GPa, Young's modulus 25.9 GPa, Poisson's ratio 0.37."]}, "run_times": {"this_calculation": ["Our DFT code, r²SCAN+rVV10 relaxation in a fixed cell for the elastic constants, 7 runs (28 atoms, 36 k-points): from 11 s (1 step) to 44 s (7 steps) on 16 vCPUs, summing to 2.9 min."]}}